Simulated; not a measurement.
{"formula": "Fe4Zn", "space_group": "Fmmm", "property": "optical response and colour of a metal", "method": {"name": "r²SCAN", "program": "dft", "known_error": "In our tests on 21 metals, its reflectance near 633 nm missed the measured one by 4 percentage points in the median, but by 19 to 28 in copper, TiN and AuAl₂, and in an earlier test by 38 in VN."}, "notes": ["The spectrum is that of independent particles, without local fields or spin–orbit coupling. The free electrons' damping isn't calculated, but taken as 0.1 eV. The transitions between bands are smeared by 0.1 eV, and their lifetimes, which would smooth peaks and dips, are left out.", "A reflectance is a flat surface's at normal incidence, and the colour is that of its mirror reflection in daylight. They and ε are means over polarisations. The film is free-standing and has that mean ε, and the sunlight is AM1.5G. The sphere is far smaller than the wavelength, and a value for a range is a mean over photon energy.", "These are the figures of the magnetic order that is given, and can change much with that order. The plasma energy and colour can be far off if the moments are false.", "The lowest plasmon is taken as the first energy at which ε₁ rises through zero with an ε₂ under 2, or under 5 if that zero is sharp. The strongest peak of energy loss can lie far higher. Over 8 eV ε₁ often grazes zero, so the plasmon can be many eV wide, and another zero could have counted. Its energy hasn't been tested against measurement.", "The remaining notes are on the crystal's structure and ground state.", "r²SCAN puts the magnetic metals Cr, Fe and Co too low in energy beside many of their compounds, so one that has been made can seem unstable, most of all where that element is among its competing phases.", "r²SCAN can give a metal moments that are too large, or that the real one lacks, and can choose the wrong order."], "caution": "The crystal's structure or ground state is in some doubt; see the notes after the results.", "values": {"unscreened_plasma_energy_of_free_electrons_eV": 6.28, "least_unscreened_plasma_energy_over_polarisations_eV": 5.46, "polarisation_of_plasmon_and_onset": "along a", "lowest_plasmon_eV": 15.44, "interband_onset_eV": null, "reflectance_percent": {"450 nm": 50, "550 nm": 54, "633 nm": 59, "650 nm": 59}, "permittivity_at_633_nm": {"ε1": -5.6, "ε2": 17}, "interband_ε2": {"0.5 eV": 47, "0.75 eV": 32, "1 eV": 22, "1.25 eV": 21, "1.5 eV": 21, "2 eV": 16, "3 eV": 12, "5 eV": 6.3}, "plasmonic_quality_−ε1/ε2_at_633_nm": 0.32, "colour_CIELAB": {"L*": 79, "a*": 1, "b*": 5, "C*": 5}, "sunlight_absorbed_by_an_opaque_piece_percent": 36, "daylight_through_a_10_nm_film_percent": 27, "width_of_hyperbolic_range_eV": 0.0, "absorption_of_a_small_sphere_in_water_um2_per_um3": {"400 to 700 nm": 18, "700 to 1350 nm": 5.6}, "mean_interband_ε2_from_800_to_2500_nm": 27}, "structure": {"cell": {"a": 2.98, "b": 3.982, "c": 20.367}, "sites": [["Fe", "8i", 0, 0, 0.2007], ["Fe", "8i", 0, 0, 0.397], ["Zn", "4a", 0, 0, 0]], "relaxed_in": "r²SCAN", "starting_structure": "a calculated one, made by putting other elements into a structure from the Materials Project or the Crystallography Open Database and relaxing it with the learned potential PET-OMat"}, "ground_state": {"method": "r²SCAN", "program": "dft", "energy_above_hull_meV_per_atom": 9, "magnetic_order": "ferromagnetic", "kind_of_order_is_decided_in_this_method": false}, "notes_on_the_results": {"notes": ["The free electrons' plasma energy is 6.28 eV (6.8 along a, 6.5 along b and 5.5 along c). The plasmon is given for light polarised along a, where the crystal conducts best. That polarisation's ε₁ first rises through zero at 2.92 eV, but with an ε₂ of 12 that is too damped to count as a plasmon. The lowest zero that is sharp, or has little loss, is the plasmon at 15.44 eV.", "Up to 8 eV, the mean ε₂ of the transitions between bands has a local peak of 6.2 at 7.0 eV. For light polarised along a, the ε₂ of the transitions between bands is already over 1 at 0.3 eV, the lowest energy that is looked at, so no onset is given. A clear window, in which it stays under 1 just above the plasmon, is looked for only where the plasmon lies under 5 eV.", "At 633 nm, depending on the polarisation, it reflects 56% along a, 56% along b and 64% along c, a contrast of 8 points.", "The absorption of a small sphere of it in water has no strong, clear peak between 0.5 and 5 eV, but rises to 85 μm² per μm³ by 5 eV. The sphere's plasmon needs ε₁ near −3.5 and a small ε₂.", "From 2.93 eV to 3.67 eV, ε₁ is negative for one polarisation and positive for another, and that is the widest of several such stretches. But to count as hyperbolic it has to be larger in size than ε₂ in both, and no such range is 0.05 eV wide. Within that stretch it comes nearest at 3.16 eV, where ε is 2.1 + 13i along a, 1.0 + 12i along b and −2.8 + 12i along c.", "The remaining notes are on the crystal's structure and ground state.", "The magnetic order is undecided, since the lowest states are too close to rank with confidence."]}, "run_times": {"this_property": ["r²SCAN single point with independent-particle optics (5 atoms, 1,600 k-points, 41 empty bands, k·p interpolation between the k-points, spin-polarised): 21 min on 4 vCPUs (AMD EPYC)."]}}